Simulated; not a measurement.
{"material": "amorphous SiO₂/largely crystalline HfO₂ with an oxide layer of 75% Al and 25% B", "family": "dipole layers between amorphous silica and largely crystalline hafnia", "design": {"dopant": "Al", "codopant": "B", "share": 25}, "added_cations_1e14_per_cm2": {"Al": 5.44, "B": 1.81}, "method": "Learned potentials made this structure. NEP89 quenched the two films, and PET-MAD relaxed them, and then, with every mass set to 25 u, melted the middle of the stack at 5000 K, held it at 3200 K for 4.5 ps, cooled it to 1400 K in 9 ps and then to 100 K, and relaxed it. r²SCAN at 500 eV (PAW, Γ point, dipole correction) then relaxed it for up to 12 steps, towards 0.12 eV/Å. Atoms tagged 0 stayed where the potentials put them, and those tagged 2 moved as one body. The undoped stacks' and crystalline oxides' values were calculated beforehand in the DFT code, with the same PAW files. A threshold shift is the vacuum step of a blank, which is the same stack with a layer of HfO₂, less this stack's.", "check_against_measurements": "This method missed its check: for six elements, differences between mean shifts were 0.32 V off, where 0.25 was allowed and predicting no change gives 0.44. That supports a large change's direction, and not its size. The other quantities are unchecked. Measured with Al alone, in other stacks: +40 mV for each 10¹⁴/cm² (Suarez-Segovia et al., IEEE Electron Device Letters), and +0.12 V for 0.56 nm of its oxide (Zheng et al., IEEE Transactions on Electron Devices, 2022). No measured shift was compared for B.", "limits": "There is no silicon channel, gate metal or fixed charge, and the layer was put at the interface by hand. The potentials have no explicit long-range electrostatics. PET-MAD's energies favour large dipoles more than r²SCAN's do, so it probably exaggerates differences between layers. The slab's free faces can set its gap. The melt's height is fixed by an assumed volume for each oxide, which the added thickness mostly repeats.", "note": "This is one small glass. Its step scatters from glass to glass by 0.6 to 1.2 V, depending on the layer, so only the mean of many is a prediction. A state's shares are as the DFT code divides it among the atoms, and another division would give other shares.", "zero_of_the_shifts": "The blank only adds HfO₂ to HfO₂, which should shift nothing, yet its vacuum step lies 0.26 ± 0.05 V from that of the stack with no layer, for an unknown cause. So the zero of these shifts is unsure by about that much, and those from the blank were mostly more negative than the measured ones.", "threshold_shift_of_all_cells_V": {"mean": 0.13, "standard_error": 0.077, "cells": 128, "mean_from_the_stack_with_no_layer": 0.394}, "r2SCAN": {"vacuum_step_hafnia_less_silica_eV": -1.81, "slab_gap_eV": 3.667, "highest_filled_state_shares": {"Si": 0.0, "O": 0.95, "Hf": 0.05, "Al": 0.0, "B": 0.0}, "lowest_empty_state_shares": {"Si": 0.0, "O": 0.53, "Hf": 0.47, "Al": 0.0, "B": 0.0}, "threshold_shift_V": 0.65, "largest_force_left_eV_per_angstrom": 0.108, "dopants": {"Al": {"effective_coordination_number": 4.34, "oxygen_bond_angstrom": 1.811, "share_of_its_oxygens_on_Si": 0.36, "share_of_its_oxygens_on_Hf": 0.76}, "B": {"effective_coordination_number": 2.98, "oxygen_bond_angstrom": 1.377, "share_of_its_oxygens_on_Si": 0.5, "share_of_its_oxygens_on_Hf": 0.33}}, "Si_O_Si_bridges": 39, "oxygens_on_one_Si": 19, "O_O_bonds": 0}, "structure_from_the_learned_potentials": {"cell_angstrom": [10.5, 10.5, 29.0], "elements": "Si Si O O Si O Si O Si Si O O O O O O Si O O Si O O Si O O O O O Si O O O O Si O O Si Si O O Si O Si Si O O Si Si O O O O O O Si O O O O O O O Si O O Si O Si Si O O Si O O O O O O Hf O Hf O O O Hf O O O O O O O Hf O O Hf O O O Hf O Hf Hf Hf Hf O Hf O Hf Hf O Hf O O O O O Hf O O Hf Hf O O Hf Hf O O O O O O O O O Hf Hf O O O Hf O Hf Hf O O Al O Al Al B O B O O O O O O Al Al Al O O", "tags": "01010000111000011101111001001111111001100001110001010110001110011110111022211112211121111122122211112122122121122121211221212111121112221121111211111111111111111111", "positions_angstrom": [[4.026, 0.804, 6.349], [8.85, 4.568, 10.508], [7.85, 9.579, 5.503], [6.598, 7.862, 10.126], [6.425, 9.243, 6.261], [7.815, 1.216, 8.717], [9.622, 6.257, 6.178], [5.628, 2.714, 8.996], [4.649, 6.54, 13.873], [2.864, 1.764, 14.4], [1.583, 5.367, 11.917], [0.784, 2.546, 5.658], [5.471, 4.987, 5.71], [0.204, 5.222, 5.478], [9.85, 6.064, 7.797], [7.069, 9.727, 12.304], [6.92, 2.138, 9.746], [1.866, 10.012, 9.81], [6.724, 6.075, 7.77], [6.8, 6.404, 9.397], [10.297, 4.348, 9.842], [3.732, 4.069, 10.473], [1.535, 4.095, 13.0], [9.876, 7.841, 5.831], [8.093, 5.905, 5.669], [3.196, 0.25, 13.839], [2.8, 4.302, 5.598], [1.184, 4.244, 7.671], [4.372, 5.455, 11.025], [6.366, 1.461, 11.064], [1.336, 6.379, 9.437], [2.756, 2.164, 9.142], [8.969, 4.717, 12.157], [4.045, 3.251, 9.088], [3.47, 6.776, 10.737], [3.598, 0.368, 7.883], [8.024, 10.09, 8.627], [1.866, 6.71, 10.926], [5.753, 5.492, 10.217], [4.524, 2.376, 6.193], [1.084, 0.961, 5.962], [5.212, 10.276, 5.877], [9.383, 9.387, 6.073], [7.584, 8.682, 11.192], [0.237, 3.022, 12.671], [8.844, 0.019, 19.235], [1.238, 4.073, 6.059], [2.177, 0.593, 8.671], [4.113, 4.438, 7.85], [3.121, 9.284, 15.985], [6.049, 7.687, 5.862], [4.22, 5.623, 15.181], [2.629, 0.649, 5.481], [8.434, 9.555, 10.095], [9.064, 3.444, 13.331], [6.734, 9.429, 7.863], [9.28, 9.691, 7.678], [1.032, 0.646, 7.549], [7.919, 3.341, 10.146], [2.666, 2.883, 13.212], [3.815, 7.968, 13.79], [10.432, 10.447, 5.38], [4.257, 4.004, 6.293], [8.585, 1.964, 12.644], [8.256, 5.92, 9.899], [2.878, 9.191, 14.355], [1.35, 8.852, 14.12], [0.467, 5.274, 8.691], [7.351, 7.785, 16.242], [8.416, 7.584, 12.054], [1.293, 8.208, 11.296], [6.55, 6.152, 6.176], [5.569, 9.705, 22.808], [8.034, 8.286, 21.466], [3.019, 9.829, 22.921], [0.371, 8.053, 16.7], [6.304, 1.502, 14.07], [0.382, 1.178, 20.95], [8.441, 4.256, 16.216], [0.042, 9.856, 22.964], [9.87, 1.282, 22.611], [4.012, 8.634, 18.242], [0.366, 8.147, 21.021], [10.042, 0.434, 14.216], [9.638, 4.62, 22.478], [4.724, 5.896, 18.518], [7.789, 8.289, 17.736], [7.095, 6.214, 19.35], [6.419, 3.936, 16.767], [0.28, 4.772, 20.79], [3.13, 6.486, 22.849], [8.059, 4.434, 21.294], [5.058, 1.234, 18.994], [0.634, 2.945, 22.758], [8.503, 6.312, 22.939], [6.79, 9.89, 21.238], [6.851, 2.294, 18.972], [8.075, 8.494, 14.978], [5.569, 4.702, 20.868], [2.228, 2.46, 17.299], [5.598, 1.23, 21.002], [5.834, 7.72, 18.748], [4.274, 8.168, 22.36], [1.964, 2.941, 21.232], [8.762, 1.761, 18.314], [2.786, 8.195, 20.945], [1.675, 9.892, 21.315], [9.652, 3.055, 14.889], [4.326, 0.982, 22.612], [10.406, 5.172, 18.734], [1.974, 6.227, 18.986], [9.696, 7.961, 22.516], [0.443, 6.372, 22.82], [5.545, 7.926, 20.728], [2.864, 4.734, 21.005], [8.073, 1.988, 16.467], [5.851, 1.672, 23.62], [6.249, 4.373, 18.831], [4.454, 3.299, 18.891], [8.721, 2.892, 23.32], [7.0, 6.26, 21.422], [2.153, 7.985, 17.822], [8.109, 0.802, 21.89], [0.124, 2.162, 17.421], [4.393, 4.869, 22.514], [8.138, 6.506, 13.661], [5.512, 0.521, 16.981], [3.202, 1.051, 18.184], [3.008, 4.441, 16.949], [3.55, 2.946, 22.683], [1.196, 9.318, 18.936], [5.753, 8.127, 16.463], [3.924, 2.278, 15.543], [5.622, 6.698, 22.796], [2.804, 1.077, 21.091], [1.757, 6.396, 21.251], [5.972, 2.111, 15.824], [6.042, 9.9, 19.34], [6.082, 4.225, 23.3], [1.796, 3.542, 19.04], [10.1, 9.008, 15.032], [10.315, 5.13, 16.685], [9.728, 8.965, 18.33], [6.911, 2.739, 22.38], [7.907, 4.402, 14.173], [2.283, 6.536, 16.185], [10.183, 1.468, 15.714], [1.546, 1.706, 15.414], [4.642, 9.488, 16.793], [3.257, 4.79, 18.81], [3.206, 5.492, 16.061], [9.788, 10.32, 16.644], [1.177, 9.557, 10.934], [10.002, 6.889, 14.433], [7.744, 6.217, 16.036], [8.704, 3.99, 18.391], [9.817, 6.95, 18.935], [4.445, 5.474, 12.648], [0.454, 10.47, 11.638], [6.986, 0.944, 12.564], [10.248, 1.164, 12.634], [0.686, 6.06, 15.438], [6.209, 6.864, 13.861], [1.354, 4.8, 14.415]]}, "structure_after_r2SCAN": {"cell_angstrom": [10.5, 10.5, 29.0], "elements": "Si Si O O Si O Si O Si Si O O O O O O Si O O Si O O Si O O O O O Si O O O O Si O O Si Si O O Si O Si Si O O Si Si O O O O O O Si O O O O O O O Si O O Si O Si Si O O Si O O O O O O Hf O Hf O O O Hf O O O O O O O Hf O O Hf O O O Hf O Hf Hf Hf Hf O Hf O Hf Hf O Hf O O O O O Hf O O Hf Hf O O Hf Hf O O O O O O O O O Hf Hf O O O Hf O Hf Hf O O Al O Al Al B O B O O O O O O Al Al Al O O", "tags": "01010000111000011101111001001111111001100001110001010110001110011110111022211112211121111122122211112122122121122121211221212111121112221121111211111111111111111111", "positions_angstrom": [[4.026, 0.804, 6.349], [8.874, 4.52, 10.477], [7.85, 9.579, 5.503], [6.649, 7.812, 10.158], [6.425, 9.243, 6.261], [7.815, 1.216, 8.717], [9.622, 6.257, 6.178], [5.628, 2.714, 8.996], [4.856, 6.449, 13.807], [3.05, 1.656, 14.289], [1.67, 5.306, 11.876], [0.784, 2.546, 5.658], [5.471, 4.987, 5.71], [0.204, 5.222, 5.478], [9.85, 6.064, 7.797], [7.138, 9.656, 12.314], [6.911, 2.118, 9.743], [1.927, 9.95, 9.762], [6.724, 6.075, 7.77], [6.828, 6.376, 9.385], [10.308, 4.305, 9.804], [3.746, 4.041, 10.464], [1.688, 3.999, 12.917], [9.876, 7.841, 5.831], [8.093, 5.905, 5.669], [3.428, 0.155, 13.729], [2.8, 4.302, 5.598], [1.184, 4.244, 7.671], [4.422, 5.411, 10.99], [6.377, 1.393, 11.046], [1.366, 6.352, 9.428], [2.748, 2.159, 9.146], [9.085, 4.673, 12.119], [4.043, 3.238, 9.071], [3.533, 6.738, 10.713], [3.598, 0.368, 7.883], [8.024, 10.09, 8.627], [1.933, 6.663, 10.901], [5.792, 5.439, 10.178], [4.524, 2.376, 6.193], [1.084, 0.961, 5.962], [5.212, 10.276, 5.877], [9.383, 9.387, 6.073], [7.66, 8.634, 11.185], [0.37, 2.948, 12.585], [9.072, -0.122, 19.132], [1.238, 4.073, 6.059], [2.177, 0.593, 8.671], [4.113, 4.438, 7.85], [3.334, 9.191, 15.89], [6.049, 7.687, 5.862], [4.473, 5.534, 15.128], [2.629, 0.649, 5.481], [8.447, 9.551, 10.084], [9.21, 3.355, 13.261], [6.734, 9.429, 7.863], [9.28, 9.691, 7.678], [1.032, 0.646, 7.549], [7.908, 3.309, 10.181], [2.816, 2.773, 13.108], [4.044, 7.883, 13.72], [10.432, 10.447, 5.38], [4.257, 4.004, 6.293], [8.706, 1.89, 12.56], [8.279, 5.875, 9.889], [3.103, 9.108, 14.26], [1.577, 8.776, 14.018], [0.467, 5.274, 8.691], [7.575, 7.676, 16.133], [8.587, 7.568, 11.996], [1.363, 8.153, 11.27], [6.55, 6.152, 6.176], [5.832, 9.576, 22.693], [8.298, 8.157, 21.35], [3.282, 9.699, 22.806], [0.594, 7.936, 16.575], [6.472, 1.457, 14.014], [0.642, 1.059, 20.835], [8.669, 4.154, 16.13], [0.305, 9.727, 22.849], [10.134, 1.153, 22.496], [4.243, 8.486, 18.124], [0.63, 8.004, 20.915], [10.19, 0.342, 14.122], [9.9, 4.49, 22.363], [4.954, 5.757, 18.428], [8.019, 8.162, 17.63], [7.341, 6.078, 19.233], [6.645, 3.833, 16.683], [0.54, 4.646, 20.68], [3.393, 6.357, 22.734], [8.322, 4.305, 21.179], [5.273, 1.1, 18.897], [0.897, 2.816, 22.643], [8.766, 6.182, 22.824], [7.053, 9.761, 21.123], [7.073, 2.155, 18.849], [8.301, 8.382, 14.874], [5.832, 4.567, 20.762], [2.446, 2.326, 17.167], [5.861, 1.1, 20.887], [6.065, 7.582, 18.635], [4.537, 8.039, 22.244], [2.226, 2.812, 21.117], [8.982, 1.624, 18.201], [3.049, 8.066, 20.83], [1.938, 9.762, 21.2], [9.833, 2.951, 14.804], [4.588, 0.853, 22.497], [10.653, 5.03, 18.629], [2.22, 6.096, 18.874], [9.959, 7.832, 22.401], [0.706, 6.242, 22.705], [5.801, 7.787, 20.617], [3.127, 4.604, 20.89], [8.28, 1.852, 16.366], [6.114, 1.543, 23.505], [6.49, 4.24, 18.734], [4.688, 3.165, 18.804], [8.984, 2.762, 23.205], [7.263, 6.131, 21.307], [2.381, 7.864, 17.702], [8.372, 0.672, 21.775], [0.335, 2.058, 17.303], [4.656, 4.74, 22.398], [8.354, 6.405, 13.549], [5.722, 0.405, 16.89], [3.415, 0.926, 18.071], [3.234, 4.32, 16.848], [3.813, 2.817, 22.568], [1.424, 9.184, 18.831], [5.983, 8.031, 16.344], [4.095, 2.161, 15.454], [5.885, 6.569, 22.681], [3.067, 0.948, 20.976], [2.02, 6.266, 21.136], [6.163, 2.019, 15.764], [6.263, 9.762, 19.241], [6.345, 4.095, 23.185], [2.035, 3.412, 18.926], [10.318, 8.911, 14.909], [10.531, 5.036, 16.587], [9.962, 8.834, 18.217], [7.174, 2.61, 22.265], [8.071, 4.293, 14.12], [2.504, 6.416, 16.082], [10.368, 1.354, 15.62], [1.731, 1.563, 15.293], [4.862, 9.37, 16.69], [3.496, 4.65, 18.696], [3.434, 5.377, 15.97], [10.019, 10.199, 16.544], [1.244, 9.486, 10.876], [10.227, 6.781, 14.312], [7.971, 6.113, 15.939], [8.942, 3.851, 18.303], [10.08, 6.814, 18.826], [4.543, 5.396, 12.605], [0.506, 10.395, 11.562], [7.091, 0.878, 12.501], [10.356, 1.098, 12.551], [0.898, 5.971, 15.346], [6.42, 6.735, 13.749], [1.558, 4.68, 14.351]]}, "run_times": ["melt and quench of 2 cells with the learned potential PET-MAD, 64 runs (164 atoms): 2,180 to 7,327 s each on 4 vCPUs (AMD EPYC, Intel Xeon).", "r²SCAN relaxation, 128 runs (164 atoms): 112 to 1,046 s each on 16 vCPUs (AMD EPYC, Intel Xeon).", "HSE06 single point, 4 runs (164 atoms): 366 to 703 s each on 16 vCPUs (AMD EPYC)."]}